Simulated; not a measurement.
{"film": "amorphous Ga–Zn oxide (Ga:Zn = 5:1)", "defect": "one added H", "method": "Plane-wave PAW DFT in VASP 6.6.1, with the potentials In_d, Ga_d_GW, Zn, O and H, at 450 eV, in a periodic amorphous cell of about 72 metal atoms, made self-consistent at the one k-point (¼, ¼, ¼). Each run begins with a rough one in PBEsol, which in a charged cell gives a BRMIX warning, as it starts from neutral atoms. Every run is a single point at a structure that r²SCAN relaxed in our DFT code, in a cell that a learned potential had quenched. A defect's structure is a minimum from a search about one site. It needn't be the lowest there, nor its charge the stable one. The cell has one defect for about 100 O, and a uniform background cancels any charge. Its O are matched to the perfect film's by the least movement, which also names any vacant site, and a distance from the defect is from the nearest of that site and its H. The O K edge is the absorption of X-rays by one O's 1s electron, in the dipole approximation, as the mean of three polarisations. The cell is made self-consistent, without spin, with a whole 1s electron or half of one taken from that O and from the cell, in the meta-GGA r²SCAN or LAK. With that density held, the empty levels are found at four special k-points. A line's energy is its level, plus the cost in total energy of the whole hole in the same functional, plus one constant for each method, which puts crystalline ZnO's highest peak at 537.6 eV, the median of seven published spectra, which span 1.1 eV. Lines are Gaussians, 1 eV wide at half height, and there are no vibrations or excitations of a second electron. Everything is for 528 to 548 eV. The edge is where the cross-section first reaches 0.25 Mb, the mean energy is weighted by it, and a peak is a maximum that stands out by 3% of the highest. An initial-state shift is the depth of r²SCAN's 1s level with no hole, less the mean in the perfect cell. For that, the levels of the half of the atoms that lie furthest from the defect are aligned with the perfect cell's. The O is the hydroxyl's, or at a vacancy the one within 4 Å whose level the vacancy changes most, up or down. It's compared with the O at the same site of the perfect film. A film's spectrum would be the mean over all its O. The initial-state shifts aren't corrected for the charged defect's periodic images or background. In, Ga and Zn count as bonded to O within 2.65, 2.35 and 2.5 Å, and to H within 2.45, 2.2 and 2.25, and H to O within 1.3.", "film's_making": "The film is modelled by 8 cubic, periodic and stoichiometric cells of 174 atoms, with no surface and no hydrogen of their own. A learned potential cooled each from a melt, at 10 K/ps from 1,900 to 700 K, at no pressure. r²SCAN relaxed the cells to zero pressure, though a cube keeps a shear stress of about 1 GPa, and aged them: it put a vacancy (neutral, and +2) or a proton at each O, or a hydride beside each metal atom, relaxed, undid that and relaxed again, and kept any form that was over 0.04 eV lower with no O–O or metal–metal bond. A wider search can still find lower ones. A sputtered or ALD film isn't made so, and its structure may differ.", "known_errors": "At three sites in r²SCAN with a whole hole, a 3×3×3 mesh in place of the four k-points changed the cross-section by 1% on average, and moved the edge and peaks by at most 0.1 eV, though a faint peak can come or go. No larger cell was tried, and no second code has repeated a spectrum.", "lab_check": "Six measured peaks of crystalline β-Ga₂O₃, In₂O₃ and Mg(OH)₂ were compared with our nearest ones. On the scale that we had fixed beforehand, from the highest peaks of ZnO and MgO, r²SCAN's with a whole hole were 1.0 eV off on average, or 30% of the peaks' spacing, which misses our bar of 15%. That matched different peaks of MgO, so after seeing the spectra we set the scale here on ZnO alone. On it the miss is 0.5 eV (15%) with a whole hole in either functional, which is no fresh test. Half a hole does as well on the oxides, but gives no separate first peak in the hydroxide. The heights weren't checked, and we found no measured spectrum of a film like these or of a defect.", "series": "O K edges: added H atoms in amorphous Ga–Zn oxide (Ga:Zn = 5:1)", "cell": {"name": "cell 8, site 146", "atoms_with_no_defect": "Ga60 Zn12 O102", "side_Å": 12.8, "film's_density_g/cm³": 5.2}, "charge": "+1", "hydrogen_is": "a hydroxyl", "atoms_within_4_Å_of_the_defect_or_described_below,_by_their_numbers_in_this_cell,_xyz_in_Å": "H 174: 0.00 0.00 0.00; O 112: 0.36 -0.79 0.45; O 80: -1.05 1.53 -0.89; Ga 46: 0.73 -2.18 -0.71; Zn 67: -1.07 -1.29 1.88; O 146: -1.78 0.47 2.24; O 108: 2.94 0.45 -0.13; Ga 30: -0.39 1.40 -2.61; Ga 33: 2.63 -0.19 1.62; Ga 34: -2.76 0.73 -1.40; O 79: -3.18 -0.15 0.15; O 105: -1.72 0.03 -2.76; O 110: 1.07 -1.84 -2.47; Zn 65: -0.84 3.19 0.09; O 96: 1.33 -0.28 3.06; O 128: -0.83 -3.04 -1.24; O 148: 1.16 3.42 -0.47; O 86: 0.53 2.57 2.58; O 157: 1.27 1.03 -3.32; O 81: -2.38 -2.64 1.35; Ga 24: -1.02 1.75 3.23; O 130: 0.12 -2.68 2.75; Zn 71: 2.87 2.51 -0.50; O 114: 1.92 -3.44 -0.20; Ga 7: -3.49 1.12 1.54", "O": "atom 112", "is": "a hydroxyl's O", "neighbours_(and_how_many_O_each_metal_has)": "Ga at 1.84 Å (4 O), Zn at 2.08 Å (4 O); H at 0.981 Å", "from_the_defect_Å": 0.98, "in_the_perfect_film": "Ga at 1.79 Å (4 O), Ga at 1.93 Å (5 O), Zn at 2.00 Å (4 O)", "moved_from_there_Å": 0.34, "initial-state_shift_in_r²SCAN_eV": 1.09, "of_which_the_change_from_the_perfect_film_eV": 1.5, "absorption_in_the_perfect_film": {"cross-section_in_Mb_at_every_0.5_eV_from_528_eV": {"r²SCAN, whole hole": "0.00 0.00 0.00 0.00 0.00 0.00 0.02 0.07 0.18 0.33 0.56 0.83 1.10 1.20 1.11 0.91 0.84 0.95 0.92 0.73 0.56 0.50 0.53 0.53 0.47 0.46 0.50 0.50 0.48 0.47 0.45 0.43 0.37 0.35 0.35 0.31 0.29 0.31 0.35 0.36 0.37", "r²SCAN, half a hole": "0.00 0.00 0.00 0.00 0.00 0.01 0.02 0.06 0.13 0.25 0.39 0.59 0.85 1.10 1.17 1.04 1.05 1.20 1.18 0.97 0.79 0.71 0.70 0.67 0.61 0.63 0.65 0.62 0.59 0.56 0.56 0.51 0.46 0.45 0.40 0.35 0.36 0.38 0.40 0.41 0.43", "LAK, whole hole": "0.00 0.00 0.00 0.00 0.00 0.00 0.03 0.09 0.20 0.36 0.57 0.84 1.10 1.21 1.11 0.91 0.89 0.94 0.83 0.63 0.47 0.44 0.50 0.51 0.46 0.45 0.49 0.49 0.48 0.48 0.44 0.40 0.35 0.34 0.33 0.29 0.28 0.32 0.34 0.35 0.36"}, "peaks_in_eV_(and_Mb)": {"r²SCAN, whole hole": "534.5 (1.20), 536.7 (0.96), 539.2 (0.54), 541.3 (0.51)", "r²SCAN, half a hole": "534.8 (1.18), 536.7 (1.22), 540.9 (0.65)", "LAK, whole hole": "534.5 (1.21), 536.4 (0.94), 539.3 (0.52), 541.2 (0.49)"}, "edge_eV": {"r²SCAN, whole hole": 532.27, "r²SCAN, half a hole": 532.5, "LAK, whole hole": 532.2}, "mean_energy_eV": {"r²SCAN, whole hole": 538.52, "r²SCAN, half a hole": 538.96, "LAK, whole hole": 538.45}}, "absorption_with_the_defect": {"cross-section_in_Mb_at_every_0.5_eV_from_528_eV": {"r²SCAN, whole hole": "0.00 0.00 0.00 0.00 0.00 0.00 0.00 0.00 0.00 0.01 0.05 0.16 0.26 0.42 0.70 0.99 1.24 1.36 1.42 1.54 1.53 1.35 1.02 0.69 0.50 0.41 0.40 0.41 0.48 0.56 0.54 0.43 0.32 0.29 0.30 0.30 0.29 0.28 0.29 0.29 0.32", "r²SCAN, half a hole": "0.00 0.00 0.00 0.00 0.00 0.00 0.00 0.00 0.00 0.01 0.03 0.08 0.18 0.34 0.54 0.75 0.82 0.76 0.77 1.05 1.47 1.71 1.62 1.35 1.03 0.79 0.65 0.62 0.72 0.82 0.77 0.60 0.46 0.42 0.39 0.35 0.34 0.33 0.32 0.34 0.38", "LAK, whole hole": "0.00 0.00 0.00 0.00 0.00 0.00 0.00 0.00 0.00 0.01 0.07 0.18 0.26 0.42 0.73 1.06 1.34 1.43 1.41 1.44 1.42 1.27 0.96 0.65 0.47 0.39 0.38 0.40 0.47 0.55 0.52 0.42 0.32 0.29 0.30 0.30 0.28 0.28 0.28 0.29 0.31"}, "peaks_in_eV_(and_Mb)": {"r²SCAN, whole hole": "537.7 (1.56), 542.6 (0.57)", "r²SCAN, half a hole": "535.9 (0.82), 538.6 (1.72), 542.6 (0.82)", "LAK, whole hole": "537.6 (1.45), 542.6 (0.55)"}, "edge_eV": {"r²SCAN, whole hole": 533.95, "r²SCAN, half a hole": 534.25, "LAK, whole hole": 533.97}, "mean_energy_eV": {"r²SCAN, whole hole": 539.16, "r²SCAN, half a hole": 539.98, "LAK, whole hole": 539.1}}, "change_from_the_perfect_film_eV": {"edge": {"r²SCAN, whole hole": 1.68, "r²SCAN, half a hole": 1.75, "LAK, whole hole": 1.77}, "mean energy": {"r²SCAN, whole hole": 0.64, "r²SCAN, half a hole": 1.02, "LAK, whole hole": 0.65}}, "run_times": ["r²SCAN ground state, with core levels and field gradients, in VASP, 2 runs (174 to 175 atoms): 672 to 838 s each on 16 vCPUs (Intel Xeon).", "r²SCAN single point with a core hole, and its absorption at that density, in VASP, 2 runs (174 to 175 atoms): 1,571 to 2,854 s each on 16 vCPUs (AMD EPYC, Intel Xeon).", "r²SCAN single point with half a core hole, and its absorption at that density, in VASP, 2 runs (174 to 175 atoms): 1,818 to 1,906 s each on 16 vCPUs (AMD EPYC, Intel Xeon).", "LAK single point with a core hole, and its absorption at that density, in VASP, 2 runs (174 to 175 atoms): 1,820 to 1,980 s each on 16 vCPUs (AMD EPYC, Intel Xeon).", "LAK ground state, with core levels and field gradients, in VASP, 2 runs (174 to 175 atoms): 752 to 872 s each on 16 vCPUs (AMD EPYC)."]}